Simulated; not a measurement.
{"formula": "Co5GaB2", "space_group": "Immm", "property": "magnetic ground state among collinear orders", "method": {"name": "r²SCAN", "program": "dft", "known_error": "On metals of V to Ni other than oxides and halides in our tests, it told rightly whether a magnet has a net moment or is an antiferromagnet in 82 of 96, made strong magnets' net moments 14% too large on average, and gave moments to 13 of 22 that have no magnetic order. Its competing phases and elements may have used one too. Put on one zero, their energies agreed within 0.13 meV per atom in nine of ten, but about one magnetic run in fifty ended in another state."}, "notes": ["The moments are spins alone, and a site's is that within a sphere whose radius is about 0.4 of its atom's shortest bond.", "A label such as Co1 counts that element's sites, in the structure's order.", "Moments that are too large can reverse the polarisation's sign, as they do in iron.", "r²SCAN puts the magnetic metals Cr, Fe and Co too low in energy beside many of their compounds, so one that has been made can seem unstable, most of all where that element is among its competing phases.", "In our tests r²SCAN made most magnetic metals' net moments too large, a few by over half. A weak moment can be several times too large, and even a large one may not be real."], "caution": "Some of these results are doubtful; see the notes after them.", "structure": {"cell": {"a": 2.799, "b": 5.481, "c": 10.281}, "sites": [["Co", "2a", 0, 0, 0], ["Co", "8l", 0, 0.252, 0.3529], ["Ga", "2d", 0.5, 0, 0.5], ["B", "4i", 0, 0, 0.2082]], "relaxed_in": "r²SCAN", "starting_structure": "a calculated one from the Alexandria database"}, "values": {"magnetic_order": "ferromagnetic", "kind_of_order_is_decided_in_this_method": true, "net_moment_μB_per_formula_unit": 6.03, "magnetisation_T": 0.89, "site_moments_μB": {"Co1": 1.81, "Co2": 1.18, "Ga": -0.03, "B": -0.09}, "spin_polarisation_at_fermi_level_percent": -35, "list_of_orders": [{"order": "parallel spins", "energy_meV_per_magnetic_atom": 0}, {"order": "spins opposed in none of the Co1–Co2 pairs at 2.47 Å, all of the Co2–Co2 pairs at 2.54 Å and all of the Co1–Co2 pairs at 3.88 Å", "energy_meV_per_magnetic_atom": 21}, {"order": "spins opposed in none of the Co1–Co2 pairs at 2.47 Å, half of the Co2–Co2 pairs at 2.54 Å and half of the Co1–Co2 pairs at 3.88 Å", "energy_meV_per_magnetic_atom": 55}, {"order": "spins opposed in all of the Co1–Co2 pairs at 2.47 Å, none of the Co2–Co2 pairs at 2.54 Å and all of the Co1–Co2 pairs at 3.88 Å", "energy_meV_per_magnetic_atom": 124}]}, "ground_state": {"method": "r²SCAN", "program": "dft", "energy_above_hull_meV_per_atom": 76}, "notes_on_the_results": {"notes": ["By their coarse meshes of k-points, the list's energies can be several meV off.", "The polarisation is averaged over about 0.1 eV, and is negative since it favours the minority spin.", "This is the lowest state found from 19 collinear starts. The list's distances and energies, per Co, are from rougher runs with fewer k-points, on the structure relaxed from parallel spins. With the two compared states relaxed and with the full k-points, the best other state lies 10.5 meV per Co higher. The list leaves out further states, from +105 up.", "The best other state, which lay at +21 meV per Co in the rougher runs, has relaxed into a structure that differs from the ground state's by a strain of up to 2.8% and shifts of up to 0.03 Å. A start with parallel spins that is relaxed from there reaches no clearly lower form."]}}